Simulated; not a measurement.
{"material": "amorphous La₀.₇Zr₀.₃O₁.₆₅ on monolayer WS₂", "family": "amorphous insulators on monolayer channels", "design": {"channel": "WS2", "host": "La", "guest": "Zr", "share": 0.3, "nitrogen": 0}, "what": "one periodic stack of amorphous La₀.₇Zr₀.₃O₁.₆₅ and monolayer WS₂, with two interfaces", "formula": "La28W12Zr12H8O70S24", "method": "A stack is periodic, with one perfect trigonal prismatic sheet of 12 formula units between the two faces of a film of the insulator. The film was melted and quenched alone by the learned potential PET-MAD, with every mass set to 25 u, and four hydrogens on each face, which extra anions balance (two H₂O in an oxide). Restraints kept it within 21 Å, the anions apart, and each hydrogen on an anion near its face. That potential, with D3's dispersion, laid the sheet on the film and set the stack's height. Then r²SCAN+rVV10 relaxed its atoms for up to about eight steps at Γ, and r²SCAN at one other k-point lined up the sheet and the film's middle by the potentials at their atoms. The insulator's edges are medians over 6 cells of the glass alone, which PET-MAD quenched and r²SCAN relaxed. They are from PBE0 with 1/ε∞ of exact exchange, in one snapshot of PET-MAD's zero-point and 300 K vibrations. The sheet is cut from the 2H crystal, as r²SCAN+rVV10 relaxes that. Its edges are the free sheet's in HSE06, each moved as spin–orbit coupling moves r²SCAN's. The code is our DFT code, but for the crystal, the spin–orbit shifts and the glass's ε∞, which are VASP's.", "check_against_measurements": {"summary": "This method failed its check, against 20 barriers for holes by photoemission on MoS₂ and WS₂ of one or more layers. A change of insulator was 1.31 eV off (root mean square), where 0.5 was allowed and predicting no change gives 1.28. The values were 1.0 eV off, and the worst, one each of TiO₂ and ZnO, 2.5 eV. Three changes of channel on silica were 0.95 eV off, against 0.57. Six conduction edges by internal photoemission were from 0.4 eV too low to 1.4 eV too high. These figures are from before hydrogen was tethered to the anions in the melt. The channel's gap, which the barrier for electrons subtracts, is unchecked, as are the density, the permittivity and the bonds.", "properties": {}}, "caveats": ["The barriers rest on the dipoles of the film's faces, which the potential and the assumed amount of hydrogen set, and the standard errors leave that out. The potential feels no long-range field, and nothing keeps a film unpolarised. So a stack's barriers are for the film's middle, between faces whose own can differ by 2 eV. An insulator that is grown on a sheet may meet it quite differently, and its screening of the sheet's gap isn't included.", "A stack has a gap if r²SCAN gives it over 0.3 eV at its one k-point. The others are averaged in, and the mean is unsound if they are the majority.", "By our own rule, a cell is partly crystallised if its cations' strongest Bragg peak is over half a perfect crystal's. Glassy ones have 0.15 to 0.4 of it, and some lie between.", "The hybrid's gaps of these glasses can miss those of real films by about 2 eV either way. Silica's is 9.9 eV against a measured 8.9 (Afanas'ev and Stesmans, 2000).", "The quick quench leaves defects in some films, such as molecules of water, or silicon with under four anions."], "caution": "Some of these results are doubtful; see the notes after them.", "this_stack": {"electron_barrier_ev": 3.75, "hole_barrier_ev": -0.375, "r2scan_gap_at_one_k_point_ev": 0.87}, "mean_of_all_stacks": {"electron_barrier_ev": 3.221, "hole_barrier_ev": 0.154, "percent_with_a_gap": 100.0}, "partly_crystallised": false, "strongest_bragg_peak_of_the_cations": 0.294, "closest_pair_across_without_hydrogen": {"atoms": "S–O", "angstrom": 2.94}, "hydrogens_on_no_anion": 0, "oxygens_with_two_or_more_hydrogens": 0, "quench_ps": 14.4, "structure_from_learned_potential": {"lattice_angstrom": [[10.97, 0.0, 0.0], [-5.485, 9.5, 0.0], [0.0, 0.0, 25.627]], "sites_fractional": [["W", 0.1298, 0.6401, 0.0542], ["S", 0.7982, 0.3067, 0.9927], ["S", 0.7961, 0.3028, 0.1129], ["W", 0.2959, 0.9719, 0.0541], ["S", 0.9629, 0.6405, 0.9935], ["S", 0.9631, 0.6387, 0.1154], ["W", 0.1294, 0.1392, 0.0546], ["S", 0.7945, 0.8041, 0.9951], ["S", 0.7961, 0.8071, 0.1163], ["W", 0.2969, 0.4728, 0.0542], ["S", 0.9621, 0.1375, 0.9929], ["S", 0.9632, 0.1399, 0.1153], ["W", 0.4619, 0.8053, 0.054], ["S", 0.131, 0.4747, 0.9936], ["S", 0.1295, 0.472, 0.1146], ["W", 0.4635, 0.3062, 0.0541], ["S", 0.1271, 0.9709, 0.9944], ["S", 0.1304, 0.9734, 0.1156], ["W", 0.6288, 0.639, 0.0555], ["S", 0.2964, 0.3056, 0.993], ["S", 0.2971, 0.3063, 0.1151], ["W", 0.7961, 0.9726, 0.0545], ["S", 0.4635, 0.639, 0.9935], ["S", 0.4616, 0.6392, 0.1155], ["W", 0.6293, 0.1378, 0.0526], ["S", 0.2957, 0.8059, 0.993], ["S", 0.2958, 0.806, 0.1153], ["W", 0.7968, 0.4731, 0.0542], ["S", 0.462, 0.1388, 0.9926], ["S", 0.4641, 0.1396, 0.1146], ["W", 0.9621, 0.8054, 0.0553], ["S", 0.6303, 0.4747, 0.9944], ["S", 0.6299, 0.4712, 0.1156], ["W", 0.9646, 0.3053, 0.0535], ["S", 0.6297, 0.9706, 0.9927], ["S", 0.6284, 0.9735, 0.1142], ["Zr", 0.4628, 0.1357, 0.8749], ["O", 0.7619, 0.342, 0.7799], ["La", 0.9445, 0.4369, 0.7127], ["La", 0.699, 0.9579, 0.6532], ["La", 0.2393, 0.5247, 0.296], ["O", 0.6424, 0.3438, 0.8875], ["O", 0.0697, 0.5928, 0.8538], ["O", 0.6836, 0.7399, 0.6393], ["Zr", 0.4124, 0.4757, 0.5541], ["La", 0.1038, 0.4608, 0.4724], ["O", 0.3113, 0.9216, 0.7735], ["La", 0.609, 0.7457, 0.4371], ["O", 0.033, 0.3444, 0.7782], ["O", 0.3682, 0.6681, 0.4594], ["O", 0.9192, 0.887, 0.8837], ["O", 0.0266, 0.4549, 0.6238], ["O", 0.2181, 0.3742, 0.5311], ["O", 0.1125, 0.9281, 0.706], ["O", 0.8347, 0.708, 0.7952], ["Zr", 0.6009, 0.4995, 0.3264], ["O", 0.7742, 0.9246, 0.487], ["La", 0.147, 0.968, 0.6199], ["O", 0.8334, 0.1787, 0.6958], ["La", 0.276, 0.5181, 0.808], ["O", 0.3605, 0.3981, 0.765], ["O", 0.304, 0.9008, 0.4833], ["Zr", 0.3519, 0.1122, 0.5004], ["La", 0.7996, 0.7953, 0.5598], ["O", 0.8213, 0.4273, 0.2188], ["O", 0.5466, 0.1771, 0.4689], ["La", 0.675, 0.4399, 0.4834], ["O", 0.5261, 0.6378, 0.8274], ["La", 0.8531, 0.7236, 0.6986], ["O", 0.6134, 0.4344, 0.3959], ["O", 0.73, 0.1438, 0.3172], ["O", 0.6622, 0.7233, 0.3489], ["O", 0.9255, 0.0488, 0.3731], ["O", 0.4538, 0.6811, 0.2483], ["O", 0.4125, 0.3899, 0.6249], ["O", 0.1233, 0.6743, 0.4265], ["O", 0.1708, 0.0271, 0.3097], ["O", 0.9803, 0.445, 0.3274], ["La", 0.7159, 0.1138, 0.5026], ["Zr", 0.9605, 0.1383, 0.7479], ["O", 0.8149, 0.9247, 0.7327], ["Zr", 0.9292, 0.5466, 0.5865], ["Zr", 0.2747, 0.919, 0.3088], ["La", 0.1075, 0.1174, 0.884], ["O", 0.5602, 0.92, 0.4062], ["O", 0.5992, 0.9734, 0.5736], ["O", 0.4597, 0.2155, 0.8074], ["La", 0.0776, 0.809, 0.8128], ["Zr", 0.9287, 0.2349, 0.3561], ["O", 0.8331, 0.0977, 0.8175], ["La", 0.3566, 0.8024, 0.5656], ["O", 0.4035, 0.6286, 0.5951], ["La", 0.8723, 0.3117, 0.8476], ["O", 0.6271, 0.5463, 0.7189], ["O", 0.1125, 0.2016, 0.6909], ["O", 0.3701, 0.0728, 0.5771], ["La", 0.6044, 0.4731, 0.7997], ["O", 0.1072, 0.6411, 0.5345], ["Zr", 0.3404, 0.8104, 0.417], ["O", 0.4458, 0.9906, 0.2652], ["O", 0.2429, 0.814, 0.6369], ["O", 0.5834, 0.3134, 0.2991], ["O", 0.7999, 0.4835, 0.6523], ["O", 0.1005, 0.3079, 0.4114], ["O", 0.7661, 0.3673, 0.5524], ["O", 0.7172, 0.0033, 0.2328], ["O", 0.2722, 0.6092, 0.7266], ["Zr", 0.2699, 0.7909, 0.7122], ["O", 0.874, 0.6428, 0.5141], ["La", 0.5638, 0.2912, 0.6202], ["O", 0.7996, 0.6135, 0.2965], ["La", 0.7325, 0.8456, 0.8189], ["La", 0.5746, 0.0947, 0.7579], ["O", 0.594, 0.6041, 0.5111], ["La", 0.2803, 0.1586, 0.7392], ["La", 0.2371, 0.2275, 0.3569], ["O", 0.3986, 0.45, 0.3246], ["O", 0.9296, 0.0165, 0.602], ["La", 0.6462, 0.1842, 0.2372], ["La", 0.5967, 0.1935, 0.3781], ["O", 0.3314, 0.7557, 0.3376], ["Zr", 0.0662, 0.7746, 0.4803], ["O", 0.3561, 0.9962, 0.3779], ["O", 0.1139, 0.5848, 0.2303], ["O", 0.0775, 0.7542, 0.3033], ["O", 0.1266, 0.3484, 0.8816], ["La", 0.0527, 0.2626, 0.6055], ["Zr", 0.945, 0.5589, 0.2796], ["La", 0.4532, 0.5736, 0.683], ["O", 0.5639, 0.0491, 0.8515], ["O", 0.4972, 0.8834, 0.7058], ["O", 0.9475, 0.232, 0.5185], ["La", 0.9311, 0.8484, 0.3397], ["O", 0.0566, 0.6714, 0.7403], ["O", 0.0839, 0.0798, 0.7986], ["O", 0.4771, 0.1693, 0.6943], ["O", 0.9713, 0.8375, 0.4255], ["O", 0.1097, 0.9604, 0.5209], ["O", 0.0969, 0.2861, 0.3064], ["O", 0.4681, 0.3234, 0.5301], ["La", 0.0167, 0.082, 0.465], ["O", 0.2521, 0.0241, 0.8812], ["La", 0.5826, 0.8749, 0.3073], ["O", 0.8187, 0.2629, 0.4183], ["O", 0.2562, 0.1652, 0.4445], ["O", 0.9532, 0.7427, 0.6105], ["H", 0.1601, 0.6505, 0.2025], ["H", 0.7123, 0.956, 0.2005], ["H", 0.4688, 0.6821, 0.2112], ["H", 0.8798, 0.4398, 0.1889], ["H", 0.1497, 0.3956, 0.9151], ["H", 0.6646, 0.3943, 0.9201], ["H", 0.0901, 0.609, 0.8906], ["H", 0.8857, 0.8336, 0.9157]]}, "structure_after_r2scan": {"lattice_angstrom": [[10.97, 0.0, 0.0], [-5.485, 9.5, 0.0], [0.0, 0.0, 25.627]], "sites_fractional": [["W", 0.0759, 0.6109, 0.055], ["S", 0.7444, 0.2776, 0.9933], ["S", 0.7419, 0.2742, 0.1149], ["W", 0.2437, 0.9438, 0.0548], ["S", 0.9091, 0.6107, 0.9935], ["S", 0.91, 0.6115, 0.1164], ["W", 0.0766, 0.1096, 0.0552], ["S", 0.741, 0.7753, 0.9944], ["S", 0.7435, 0.7783, 0.1169], ["W", 0.2431, 0.4431, 0.055], ["S", 0.9101, 0.1094, 0.9932], ["S", 0.9097, 0.1097, 0.1163], ["W", 0.4086, 0.7757, 0.0545], ["S", 0.076, 0.4444, 0.9942], ["S", 0.0759, 0.4427, 0.1157], ["W", 0.4103, 0.2762, 0.0556], ["S", 0.0771, 0.9432, 0.994], ["S", 0.0772, 0.9435, 0.1165], ["W", 0.5754, 0.6108, 0.0562], ["S", 0.2447, 0.2763, 0.9942], ["S", 0.2431, 0.2764, 0.1166], ["W", 0.743, 0.9434, 0.0548], ["S", 0.4097, 0.6092, 0.9936], ["S", 0.4076, 0.6099, 0.1167], ["W", 0.5762, 0.1091, 0.0539], ["S", 0.2423, 0.7767, 0.9932], ["S", 0.2431, 0.7771, 0.116], ["W", 0.744, 0.4442, 0.0553], ["S", 0.4104, 0.1107, 0.9932], ["S", 0.4109, 0.1094, 0.1163], ["W", 0.9097, 0.7774, 0.0551], ["S", 0.5764, 0.4457, 0.9957], ["S", 0.5771, 0.4433, 0.1171], ["W", 0.9101, 0.2757, 0.0546], ["S", 0.576, 0.9419, 0.9929], ["S", 0.5748, 0.9425, 0.1153], ["Zr", 0.4524, 0.1266, 0.8649], ["O", 0.769, 0.3572, 0.7831], ["La", 0.9665, 0.4434, 0.7119], ["La", 0.7205, 0.9712, 0.6545], ["La", 0.2609, 0.5341, 0.2977], ["O", 0.604, 0.3299, 0.8904], ["O", 0.0682, 0.5985, 0.8564], ["O", 0.698, 0.7509, 0.6407], ["Zr", 0.4338, 0.4919, 0.5539], ["La", 0.1308, 0.4774, 0.47], ["O", 0.3277, 0.91, 0.7823], ["La", 0.6373, 0.765, 0.4369], ["O", 0.0358, 0.3499, 0.7839], ["O", 0.3947, 0.6854, 0.458], ["O", 0.9122, 0.8801, 0.8906], ["O", 0.036, 0.4491, 0.6224], ["O", 0.2481, 0.3914, 0.5251], ["O", 0.1532, 0.9372, 0.7087], ["O", 0.8284, 0.7071, 0.7964], ["Zr", 0.6282, 0.514, 0.3257], ["O", 0.7979, 0.9429, 0.4876], ["La", 0.1657, 0.9706, 0.6198], ["O", 0.8169, 0.1757, 0.7108], ["La", 0.2799, 0.5352, 0.809], ["O", 0.3643, 0.4164, 0.7659], ["O", 0.3276, 0.9154, 0.4825], ["Zr", 0.3741, 0.1249, 0.5007], ["La", 0.8218, 0.8115, 0.5601], ["O", 0.8649, 0.4295, 0.212], ["O", 0.5701, 0.1927, 0.4695], ["La", 0.6941, 0.4556, 0.4838], ["O", 0.5276, 0.6439, 0.8312], ["La", 0.8532, 0.7123, 0.6981], ["O", 0.6361, 0.4471, 0.3951], ["O", 0.7553, 0.1494, 0.3161], ["O", 0.6866, 0.7339, 0.347], ["O", 0.9543, 0.0615, 0.3714], ["O", 0.4679, 0.697, 0.2455], ["O", 0.3995, 0.3901, 0.6262], ["O", 0.1483, 0.691, 0.4246], ["O", 0.192, 0.0344, 0.3077], ["O", 0.9991, 0.4532, 0.3246], ["La", 0.7442, 0.1356, 0.5056], ["Zr", 0.9642, 0.1433, 0.7537], ["O", 0.8195, 0.934, 0.739], ["Zr", 0.9497, 0.5561, 0.586], ["Zr", 0.2993, 0.9295, 0.3074], ["La", 0.0882, 0.1199, 0.8779], ["O", 0.5846, 0.9344, 0.4034], ["O", 0.6262, 0.9876, 0.5749], ["O", 0.4547, 0.215, 0.8003], ["La", 0.0901, 0.827, 0.809], ["Zr", 0.9567, 0.2471, 0.3548], ["O", 0.8847, 0.1067, 0.8357], ["La", 0.3815, 0.8235, 0.5664], ["O", 0.4189, 0.6413, 0.5945], ["La", 0.8704, 0.3198, 0.8483], ["O", 0.6237, 0.5343, 0.7147], ["O", 0.1031, 0.2152, 0.6943], ["O", 0.3906, 0.0799, 0.5768], ["La", 0.6051, 0.4778, 0.7983], ["O", 0.1268, 0.651, 0.5335], ["Zr", 0.3656, 0.8268, 0.4165], ["O", 0.4645, 0.0026, 0.2612], ["O", 0.2442, 0.8077, 0.635], ["O", 0.62, 0.3295, 0.298], ["O", 0.8195, 0.4911, 0.6534], ["O", 0.1326, 0.3295, 0.4065], ["O", 0.7834, 0.3799, 0.5531], ["O", 0.7261, 0.0045, 0.2262], ["O", 0.2667, 0.6129, 0.7249], ["Zr", 0.2748, 0.8025, 0.7121], ["O", 0.8965, 0.6554, 0.5144], ["La", 0.5782, 0.3108, 0.621], ["O", 0.8229, 0.6257, 0.2909], ["La", 0.7339, 0.847, 0.8229], ["La", 0.5826, 0.1043, 0.7522], ["O", 0.616, 0.6199, 0.5116], ["La", 0.2913, 0.1895, 0.7313], ["La", 0.2642, 0.237, 0.3552], ["O", 0.4258, 0.457, 0.3181], ["O", 0.9541, 0.0311, 0.6031], ["La", 0.673, 0.1978, 0.2402], ["La", 0.6249, 0.2048, 0.3794], ["O", 0.3564, 0.7707, 0.3363], ["Zr", 0.0882, 0.7866, 0.4798], ["O", 0.3833, 0.013, 0.3758], ["O", 0.1407, 0.5897, 0.2263], ["O", 0.1039, 0.7616, 0.2977], ["O", 0.1521, 0.3661, 0.8859], ["La", 0.0912, 0.2792, 0.6015], ["Zr", 0.9668, 0.568, 0.2764], ["La", 0.4587, 0.591, 0.6823], ["O", 0.5946, 0.0769, 0.8476], ["O", 0.4997, 0.886, 0.7], ["O", 0.9781, 0.2493, 0.5174], ["La", 0.9568, 0.8588, 0.3391], ["O", 0.0578, 0.6768, 0.7397], ["O", 0.1016, 0.0826, 0.7939], ["O", 0.4768, 0.1706, 0.6899], ["O", 0.99, 0.8466, 0.4254], ["O", 0.1314, 0.9721, 0.5205], ["O", 0.1213, 0.2965, 0.303], ["O", 0.4897, 0.3374, 0.5337], ["La", 0.0406, 0.0961, 0.4639], ["O", 0.2457, 0.0239, 0.8823], ["La", 0.606, 0.8864, 0.3072], ["O", 0.8477, 0.2736, 0.4175], ["O", 0.2813, 0.1785, 0.4438], ["O", 0.9656, 0.7488, 0.6119], ["H", 0.2134, 0.6806, 0.2148], ["H", 0.6727, 0.9339, 0.2002], ["H", 0.5075, 0.6594, 0.2212], ["H", 0.9475, 0.4429, 0.1935], ["H", 0.1918, 0.4176, 0.9178], ["H", 0.6051, 0.386, 0.9194], ["H", 0.0998, 0.6206, 0.8921], ["H", 0.8955, 0.7936, 0.9064]]}, "definitions": "The barrier for holes is the channel's valence edge less the insulator's, and that for electrons is the insulator's conduction edge less the channel's. By our own rule, the glass's valence edge passes over one filled level for every 20 anions, which in oxides usually puts it 0.2 to 0.7 eV under the highest, and with nitrogen can put it further. Its conduction edge passes over up to as many empty levels that are spread over fewer than ten atoms.", "notes_on_the_results": {"caveats": ["Half or more of this design's stacks partly crystallised, so its mean barriers aren't those of a wholly amorphous insulator."]}, "run_times": ["r²SCAN and HSE06 on the channel in our DFT code, 2 runs (3 to 12 atoms): 22 to 28 s each on 16 vCPUs (AMD EPYC, Intel Xeon).", "melt, quench and vibrations of the glass with PET-MAD, 6 runs (98 atoms): 1,840 to 1,894 s each on 4 vCPUs (AMD EPYC).", "r²SCAN relaxation of the glass in our DFT code, 6 runs (98 atoms): 285 to 915 s each on 16 vCPUs (AMD EPYC, Intel Xeon).", "levels of the glass in our DFT code, once with HSE06 and twice with dielectric-dependent PBE0, 6 runs (98 atoms): 290 to 583 s each on 16 vCPUs (AMD EPYC).", "melt and quench of the film with PET-MAD, 16 runs (118 atoms): 759 to 1,712 s each on 4 vCPUs (AMD EPYC, Intel Xeon).", "relaxation of the sheet on the film with PET-MAD and D3, 16 runs (154 atoms): 319 to 630 s each on 4 vCPUs (AMD EPYC, Intel Xeon).", "r²SCAN+rVV10 relaxation of the stack in our DFT code, 16 runs (154 atoms): 95 to 404 s each on 16 vCPUs (AMD EPYC, Intel Xeon)."]}